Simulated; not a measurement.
{"material": "In₀.₁₈₇₅Ga₀.₈₁₂₅As₀.₄₃₇₅Sb₀.₅₆₂₅/ZnSe₀.₂₅Te₀.₇₅ on GaSb(110)", "family": "junctions between semiconductors of different families", "design": {"substrate": "GaSb", "face": "110", "first": "In0.1875Ga0.8125As0.4375Sb0.5625", "second": "ZnSe0.25Te0.75"}, "junction": "In₀.₁₈₇₅Ga₀.₈₁₂₅As₀.₄₃₇₅Sb₀.₅₆₂₅/ZnSe₀.₂₅Te₀.₇₅ on GaSb(110)", "substrate": "GaSb", "face": "110", "method": "VASP. Each layer is strained to the substrate's lattice and relaxed in r²SCAN+rVV10. Its band edges are HSE06's, plus the shift that spin–orbit coupling gives the valence edge in r²SCAN. A superlattice of the two, relaxed in r²SCAN, lines them up. An alloy's conduction edge is the centre of its lowest unfolded valley. Its valence edge comes from the centre of its cell's three top levels, split again by the standard three-band formula, with its parents' calculated splitting under this strain and the cell's own strength of spin–orbit coupling.", "check_against_measurements": {"summary": "Against 14 measured junctions between families, the barrier for holes missed by 0.38 eV on average and by up to 0.75. Ten have germanium or its tin alloy as one side, six of them from one laboratory, and all ten steps came out too large in size. Only two join a III–V to a II–VI, and both came out about 0.2 eV too small. The other two, with silicon and copper chloride, came out 0.6 eV too small, and silicon-rich layers were left out of these rules after that was seen. Ten were measured on (001), where the offset depends on the interface's make-up, and all were calculated on (110). Barriers for electrons missed by 0.34 on average, their changes were no better than predicting none, and the gaps weren't scored.", "properties": {"barrier for holes": {"bar": "missed, with values 0.38 eV off on average against a bar of 0.34, though its error in a change is 0.17 where predicting no change has 0.49", "least_change_taken_as_resolved": "0.65 eV"}}, "failed": {"barrier for electrons": "an error in a change of 0.34 eV, against a bar of 0.17 and 0.33 for predicting no change"}}, "limits": "The atoms are at rest and the interfaces abrupt. Each layer is taken as coherent and uniform, whether or not it could be grown so. This method's gaps are mostly too small, by up to about 0.3 eV in cubic III–V compounds, 0.5 in cubic II–VI ones and 0.9 in ZnO, so it can close a narrow gap that is really open. Real interfaces between families mix and dope each other, which is left out. Against the centre of the top levels in cells of 256 atoms, in r²SCAN without spin–orbit coupling, an alloy's valence edge was mostly within 0.04 eV, but up to 0.12 too low in alloys of very unlike anions, whose highest, partly localised level lay up to 0.18 above it. The small cell also mixes the valleys, so the conduction edge can lie 0.3 eV above the cell's lowest level, and is then uncertain by about 0.1.", "definition": "A barrier is the step in energy that a carrier meets in passing from the first layer into the second, as the mean of the superlattice's two interfaces. For electrons it is the second layer's conduction edge less the first's, and for holes the first layer's valence edge less the second's.", "barriers_eV": {"HSE06": {"electrons": 0.761, "holes": 0.748}, "HSE06 with spin–orbit coupling": {"electrons": 0.761, "holes": 0.684}}, "alignment_as_calculated": "of type I, with both carriers in the first layer", "first_layer": {"material": "In0.1875Ga0.8125As0.4375Sb0.5625", "cell": "one special quasirandom structure of 32 atoms", "unstrained_a_by_Vegards_law_A": 5.988, "mean_strain_in_plane_percent": 2.02, "strain_along_growth_axis_percent": -1.07, "mean_tensile_stress_in_plane_GPa": 2.4, "mean_bond_lengths_A": {"Ga–As": 2.516, "Ga–Sb": 2.662, "In–As": 2.648, "In–Sb": 2.791}, "band_gap_eV": {"HSE06": 0.278, "HSE06 with spin–orbit coupling": 0.161}, "HSE06_valleys_above_conduction_edge_eV": {"Γ": [0.0], "L": [0.51, 0.49, 0.75, 0.78], "X": [1.3, 1.27, 1.17], "Δ": [1.2, 1.18, 1.18]}, "splitting_of_top_two_valence_bands_from_its_parents_under_this_strain_eV": 0.165, "small_cells_own_highest_level_above_the_valence_edge_eV": 0.066, "structure_before_relaxing": {"cell_A": [[8.639, 0.0, 0.0], [0.0, 12.218, 0.0], [0.0, 0.0, 8.367]], "symbols": ["Ga", "As", "Ga", "As", "Ga", "Sb", "Ga", "As", "Ga", "As", "In", "As", "Ga", "As", "Ga", "Sb", "In", "Sb", "Ga", "As", "Ga", "Sb", "Ga", "Sb", "In", "Sb", "Ga", "Sb", "Ga", "Sb", "Ga", "Sb"], "positions_A": [[0.0, 0.0, 1.046], [0.0, 1.527, 3.138], [2.16, 3.054, 3.138], [2.16, 4.582, 1.046], [0.0, 0.0, 5.23], [0.0, 1.527, 7.321], [2.16, 3.054, 7.321], [2.16, 4.582, 5.23], [0.0, 6.109, 1.046], [0.0, 7.636, 3.138], [2.16, 9.164, 3.138], [2.16, 10.691, 1.046], [0.0, 6.109, 5.23], [0.0, 7.636, 7.321], [2.16, 9.164, 7.321], [2.16, 10.691, 5.23], [4.32, 0.0, 1.046], [4.32, 1.527, 3.138], [6.48, 3.054, 3.138], [6.48, 4.582, 1.046], [4.32, 0.0, 5.23], [4.32, 1.527, 7.321], [6.48, 3.054, 7.321], [6.48, 4.582, 5.23], [4.32, 6.109, 1.046], [4.32, 7.636, 3.138], [6.48, 9.164, 3.138], [6.48, 10.691, 1.046], [4.32, 6.109, 5.23], [4.32, 7.636, 7.321], [6.48, 9.164, 7.321], [6.48, 10.691, 5.23]]}, "structure_after_relaxing": {"cell_A": [[8.639, 0.0, 0.0], [0.0, 12.218, 0.0], [0.0, 0.0, 8.378]], "symbols": ["Ga", "As", "Ga", "As", "Ga", "Sb", "Ga", "As", "Ga", "As", "In", "As", "Ga", "As", "Ga", "Sb", "In", "Sb", "Ga", "As", "Ga", "Sb", "Ga", "Sb", "In", "Sb", "Ga", "Sb", "Ga", "Sb", "Ga", "Sb"], "positions_A": [[0.072, 0.031, 1.111], [0.034, 1.574, 3.109], [2.028, 3.141, 3.157], [2.02, 4.55, 1.059], [-0.001, 0.143, 5.14], [0.014, 1.59, 7.338], [2.097, 3.224, 7.304], [2.088, 4.643, 5.22], [-0.003, 6.069, 1.037], [-0.046, 7.486, 3.135], [2.037, 9.116, 3.077], [1.993, 10.675, 0.976], [0.075, 6.157, 5.256], [0.036, 7.577, 7.344], [2.008, 9.163, 7.395], [2.121, 10.8, 5.299], [4.219, -0.126, 1.033], [4.3, 1.665, 3.171], [6.622, 3.046, 3.071], [6.631, 4.524, 1.062], [4.354, 0.041, 5.251], [4.301, 1.698, 7.305], [6.53, 3.125, 7.421], [6.515, 4.621, 5.244], [4.337, 5.879, 1.045], [4.385, 7.603, 3.192], [6.625, 9.009, 3.176], [6.612, 10.586, 1.066], [4.204, 6.012, 5.245], [4.282, 7.683, 7.292], [6.628, 9.042, 7.297], [6.556, 10.704, 5.217]]}}, "second_layer": {"material": "ZnSe0.25Te0.75", "cell": "one special quasirandom structure of 32 atoms", "unstrained_a_by_Vegards_law_A": 5.977, "mean_strain_in_plane_percent": 2.21, "strain_along_growth_axis_percent": -1.37, "mean_tensile_stress_in_plane_GPa": 2.3, "mean_bond_lengths_A": {"Zn–Se": 2.513, "Zn–Te": 2.651}, "band_gap_eV": {"HSE06": 1.787, "HSE06 with spin–orbit coupling": 1.607}, "HSE06_valleys_above_conduction_edge_eV": {"Γ": [0.0], "L": [0.65, 0.64, 0.91, 0.92], "X": [1.24, 1.24, 1.11], "Δ": [1.2, 1.2, 1.17]}, "splitting_of_top_two_valence_bands_from_its_parents_under_this_strain_eV": 0.172, "small_cells_own_highest_level_above_the_valence_edge_eV": 0.03, "structure_before_relaxing": {"cell_A": [[8.639, 0.0, 0.0], [0.0, 12.218, 0.0], [0.0, 0.0, 8.343]], "symbols": ["Zn", "Se", "Zn", "Se", "Zn", "Te", "Zn", "Te", "Zn", "Te", "Zn", "Se", "Zn", "Te", "Zn", "Se", "Zn", "Te", "Zn", "Te", "Zn", "Te", "Zn", "Te", "Zn", "Te", "Zn", "Te", "Zn", "Te", "Zn", "Te"], "positions_A": [[0.0, 0.0, 1.043], [0.0, 1.527, 3.129], [2.16, 3.054, 3.129], [2.16, 4.582, 1.043], [0.0, 0.0, 5.214], [0.0, 1.527, 7.3], [2.16, 3.054, 7.3], [2.16, 4.582, 5.214], [0.0, 6.109, 1.043], [0.0, 7.636, 3.129], [2.16, 9.164, 3.129], [2.16, 10.691, 1.043], [0.0, 6.109, 5.214], [0.0, 7.636, 7.3], [2.16, 9.164, 7.3], [2.16, 10.691, 5.214], [4.32, 0.0, 1.043], [4.32, 1.527, 3.129], [6.48, 3.054, 3.129], [6.48, 4.582, 1.043], [4.32, 0.0, 5.214], [4.32, 1.527, 7.3], [6.48, 3.054, 7.3], [6.48, 4.582, 5.214], [4.32, 6.109, 1.043], [4.32, 7.636, 3.129], [6.48, 9.164, 3.129], [6.48, 10.691, 1.043], [4.32, 6.109, 5.214], [4.32, 7.636, 7.3], [6.48, 9.164, 7.3], [6.48, 10.691, 5.214]]}, "structure_after_relaxing": {"cell_A": [[8.639, 0.0, 0.0], [0.0, 12.218, 0.0], [0.0, 0.0, 8.337]], "symbols": ["Zn", "Se", "Zn", "Se", "Zn", "Te", "Zn", "Te", "Zn", "Te", "Zn", "Se", "Zn", "Te", "Zn", "Se", "Zn", "Te", "Zn", "Te", "Zn", "Te", "Zn", "Te", "Zn", "Te", "Zn", "Te", "Zn", "Te", "Zn", "Te"], "positions_A": [[0.095, -0.006, 1.128], [0.057, 1.506, 3.112], [2.073, 3.03, 3.04], [2.144, 4.568, 1.066], [0.098, 0.005, 5.122], [0.046, 1.519, 7.304], [2.157, 3.115, 7.391], [2.145, 4.57, 5.196], [0.105, 6.036, 1.051], [0.051, 7.682, 3.114], [2.157, 9.32, 3.12], [2.14, 10.735, 1.052], [0.017, 6.118, 5.221], [0.049, 7.685, 7.321], [2.151, 9.329, 7.289], [2.136, 10.735, 5.193], [4.223, -0.097, 1.054], [4.281, 1.523, 3.114], [6.588, 2.906, 3.113], [6.498, 4.568, 1.055], [4.204, -0.073, 5.204], [4.271, 1.513, 7.311], [6.479, 2.987, 7.29], [6.496, 4.569, 5.185], [4.22, 6.013, 1.06], [4.267, 7.684, 3.105], [6.479, 9.121, 3.111], [6.497, 10.74, 1.057], [4.303, 6.098, 5.194], [4.272, 7.674, 7.313], [6.486, 9.146, 7.309], [6.487, 10.732, 5.196]]}}, "superlattice_before_relaxing": {"cell_A": [[8.639, 0.0, 0.0], [0.0, 12.218, 0.0], [0.0, 0.0, 33.43]], "symbols": ["Ga", "As", "Ga", "As", "Ga", "Sb", "Ga", "As", "Ga", "As", "In", "As", "Ga", "As", "Ga", "Sb", "In", "Sb", "Ga", "As", "Ga", "Sb", "Ga", "Sb", "In", "Sb", "Ga", "Sb", "Ga", "Sb", "Ga", "Sb", "Ga", "As", "Ga", "As", "Ga", "Sb", "Ga", "As", "Ga", "As", "In", "As", "Ga", "As", "Ga", "Sb", "In", "Sb", "Ga", "As", "Ga", "Sb", "Ga", "Sb", "In", "Sb", "Ga", "Sb", "Ga", "Sb", "Ga", "Sb", "Zn", "Se", "Zn", "Se", "Zn", "Te", "Zn", "Te", "Zn", "Te", "Zn", "Se", "Zn", "Te", "Zn", "Se", "Zn", "Te", "Zn", "Te", "Zn", "Te", "Zn", "Te", "Zn", "Te", "Zn", "Te", "Zn", "Te", "Zn", "Te", "Zn", "Se", "Zn", "Se", "Zn", "Te", "Zn", "Te", "Zn", "Te", "Zn", "Se", "Zn", "Te", "Zn", "Se", "Zn", "Te", "Zn", "Te", "Zn", "Te", "Zn", "Te", "Zn", "Te", "Zn", "Te", "Zn", "Te", "Zn", "Te"], "positions_A": [[0.072, 0.031, 1.111], [0.034, 1.574, 3.109], [2.028, 3.141, 3.157], [2.02, 4.55, 1.059], [8.638, 0.143, 5.14], [0.014, 1.59, 7.338], [2.097, 3.224, 7.304], [2.088, 4.643, 5.22], [8.636, 6.069, 1.037], [8.593, 7.486, 3.135], [2.037, 9.116, 3.077], [1.993, 10.675, 0.976], [0.075, 6.157, 5.256], [0.036, 7.577, 7.344], [2.008, 9.163, 7.395], [2.121, 10.8, 5.299], [4.219, 12.092, 1.033], [4.3, 1.665, 3.171], [6.622, 3.046, 3.071], [6.631, 4.524, 1.062], [4.354, 0.041, 5.251], [4.301, 1.698, 7.305], [6.53, 3.125, 7.421], [6.515, 4.621, 5.244], [4.337, 5.879, 1.045], [4.385, 7.603, 3.192], [6.625, 9.009, 3.176], [6.612, 10.586, 1.066], [4.204, 6.012, 5.245], [4.282, 7.683, 7.292], [6.628, 9.042, 7.297], [6.556, 10.704, 5.217], [0.072, 0.031, 9.488], [0.034, 1.574, 11.487], [2.028, 3.141, 11.535], [2.02, 4.55, 9.436], [8.638, 0.143, 13.518], [0.014, 1.59, 15.716], [2.097, 3.224, 15.682], [2.088, 4.643, 13.597], [8.636, 6.069, 9.415], [8.593, 7.486, 11.513], [2.037, 9.116, 11.455], [1.993, 10.675, 9.354], [0.075, 6.157, 13.634], [0.036, 7.577, 15.722], [2.008, 9.163, 15.773], [2.121, 10.8, 13.677], [4.219, 12.092, 9.411], [4.3, 1.665, 11.549], [6.622, 3.046, 11.449], [6.631, 4.524, 9.44], [4.354, 0.041, 13.629], [4.301, 1.698, 15.682], [6.53, 3.125, 15.798], [6.515, 4.621, 13.622], [4.337, 5.879, 9.423], [4.385, 7.603, 11.57], [6.625, 9.009, 11.554], [6.612, 10.586, 9.444], [4.204, 6.012, 13.623], [4.282, 7.683, 15.67], [6.628, 9.042, 15.675], [6.556, 10.704, 13.594], [0.095, 12.212, 17.883], [0.057, 1.506, 19.867], [2.073, 3.03, 19.795], [2.144, 4.568, 17.822], [0.098, 0.005, 21.878], [0.046, 1.519, 24.06], [2.157, 3.115, 24.147], [2.145, 4.57, 21.951], [0.105, 6.036, 17.806], [0.051, 7.682, 19.87], [2.157, 9.32, 19.876], [2.14, 10.735, 17.807], [0.017, 6.118, 21.977], [0.049, 7.685, 24.077], [2.151, 9.329, 24.045], [2.136, 10.735, 21.948], [4.223, 12.121, 17.81], [4.281, 1.523, 19.87], [6.588, 2.906, 19.868], [6.498, 4.568, 17.811], [4.204, 12.145, 21.96], [4.271, 1.513, 24.066], [6.479, 2.987, 24.046], [6.496, 4.569, 21.941], [4.22, 6.013, 17.815], [4.267, 7.684, 19.861], [6.479, 9.121, 19.866], [6.497, 10.74, 17.813], [4.303, 6.098, 21.95], [4.272, 7.674, 24.069], [6.486, 9.146, 24.065], [6.487, 10.732, 21.952], [0.095, 12.212, 26.22], [0.057, 1.506, 28.204], [2.073, 3.03, 28.132], [2.144, 4.568, 26.159], [0.098, 0.005, 30.215], [0.046, 1.519, 32.397], [2.157, 3.115, 32.484], [2.145, 4.57, 30.288], [0.105, 6.036, 26.143], [0.051, 7.682, 28.207], [2.157, 9.32, 28.213], [2.14, 10.735, 26.144], [0.017, 6.118, 30.314], [0.049, 7.685, 32.414], [2.151, 9.329, 32.382], [2.136, 10.735, 30.285], [4.223, 12.121, 26.147], [4.281, 1.523, 28.207], [6.588, 2.906, 28.205], [6.498, 4.568, 26.148], [4.204, 12.145, 30.297], [4.271, 1.513, 32.403], [6.479, 2.987, 32.383], [6.496, 4.569, 30.278], [4.22, 6.013, 26.152], [4.267, 7.684, 28.198], [6.479, 9.121, 28.203], [6.497, 10.74, 26.15], [4.303, 6.098, 30.287], [4.272, 7.674, 32.406], [6.486, 9.146, 32.402], [6.487, 10.732, 30.289]]}, "superlattice_after_relaxing": {"cell_A": [[8.639, 0.0, 0.0], [0.0, 12.218, 0.0], [0.0, 0.0, 33.43]], "symbols": ["Ga", "As", "Ga", "As", "Ga", "Sb", "Ga", "As", "Ga", "As", "In", "As", "Ga", "As", "Ga", "Sb", "In", "Sb", "Ga", "As", "Ga", "Sb", "Ga", "Sb", "In", "Sb", "Ga", "Sb", "Ga", "Sb", "Ga", "Sb", "Ga", "As", "Ga", "As", "Ga", "Sb", "Ga", "As", "Ga", "As", "In", "As", "Ga", "As", "Ga", "Sb", "In", "Sb", "Ga", "As", "Ga", "Sb", "Ga", "Sb", "In", "Sb", "Ga", "Sb", "Ga", "Sb", "Ga", "Sb", "Zn", "Se", "Zn", "Se", "Zn", "Te", "Zn", "Te", "Zn", "Te", "Zn", "Se", "Zn", "Te", "Zn", "Se", "Zn", "Te", "Zn", "Te", "Zn", "Te", "Zn", "Te", "Zn", "Te", "Zn", "Te", "Zn", "Te", "Zn", "Te", "Zn", "Se", "Zn", "Se", "Zn", "Te", "Zn", "Te", "Zn", "Te", "Zn", "Se", "Zn", "Te", "Zn", "Se", "Zn", "Te", "Zn", "Te", "Zn", "Te", "Zn", "Te", "Zn", "Te", "Zn", "Te", "Zn", "Te", "Zn", "Te"], "positions_A": [[0.071, 0.032, 1.197], [0.038, 1.636, 3.139], [2.037, 3.197, 3.243], [2.028, 4.527, 1.143], [8.639, 0.176, 5.152], [0.018, 1.63, 7.349], [2.104, 3.262, 7.338], [2.09, 4.697, 5.28], [8.629, 5.972, 1.244], [8.595, 7.537, 3.196], [2.034, 9.181, 3.004], [2.01, 10.751, 0.899], [0.076, 6.211, 5.308], [0.036, 7.626, 7.378], [2.009, 9.208, 7.401], [2.117, 10.822, 5.28], [4.236, 12.112, 1.139], [4.3, 1.731, 3.217], [6.617, 3.1, 3.102], [6.623, 4.486, 1.052], [4.351, 0.068, 5.264], [4.299, 1.725, 7.318], [6.526, 3.16, 7.428], [6.517, 4.674, 5.267], [4.34, 5.864, 1.091], [4.382, 7.661, 3.179], [6.625, 9.068, 3.189], [6.612, 10.631, 1.079], [4.204, 6.07, 5.251], [4.286, 7.732, 7.305], [6.63, 9.09, 7.329], [6.556, 10.738, 5.245], [0.077, 0.074, 9.502], [0.037, 1.612, 11.503], [2.03, 3.181, 11.544], [2.023, 4.591, 9.457], [8.64, 0.206, 13.558], [0.033, 1.615, 15.773], [2.139, 3.202, 15.584], [2.096, 4.699, 13.586], [8.635, 6.102, 9.423], [8.588, 7.521, 11.503], [2.031, 9.152, 11.486], [1.993, 10.712, 9.374], [0.075, 6.222, 13.627], [0.057, 7.661, 15.676], [2.072, 9.161, 15.753], [2.123, 10.852, 13.707], [4.215, 12.134, 9.438], [4.305, 1.712, 11.572], [6.628, 3.091, 11.445], [6.627, 4.564, 9.44], [4.354, 0.078, 13.641], [4.268, 1.603, 15.771], [6.475, 3.039, 15.685], [6.516, 4.657, 13.611], [4.335, 5.932, 9.444], [4.387, 7.65, 11.603], [6.63, 9.054, 11.569], [6.612, 10.636, 9.467], [4.212, 6.059, 13.661], [4.284, 7.628, 15.784], [6.592, 9.039, 15.643], [6.555, 10.75, 13.609], [0.104, 12.21, 17.824], [0.051, 1.452, 19.863], [2.058, 2.976, 19.728], [2.118, 4.56, 17.738], [0.097, -0.027, 21.883], [0.048, 1.487, 24.058], [2.157, 3.083, 24.121], [2.145, 4.52, 21.898], [0.113, 6.132, 17.602], [0.05, 7.637, 19.805], [2.153, 9.26, 19.924], [2.115, 10.652, 17.845], [0.018, 6.071, 21.917], [0.05, 7.633, 24.037], [2.15, 9.279, 24.033], [2.135, 10.706, 21.959], [4.181, 12.105, 17.727], [4.276, 1.465, 19.843], [6.592, 2.852, 19.853], [6.514, 4.595, 17.841], [4.2, 12.114, 21.95], [4.272, 1.483, 24.053], [6.482, 2.952, 24.048], [6.496, 4.519, 21.927], [4.2, 6.005, 17.81], [4.267, 7.643, 19.89], [6.48, 9.077, 19.847], [6.497, 10.683, 17.766], [4.305, 6.043, 21.955], [4.273, 7.633, 24.058], [6.49, 9.101, 24.027], [6.488, 10.701, 21.922], [0.093, 12.168, 26.204], [0.053, 1.475, 28.19], [2.072, 2.992, 28.129], [2.141, 4.531, 26.141], [0.095, -0.05, 30.18], [0.024, 1.482, 32.365], [2.103, 3.114, 32.572], [2.144, 4.514, 30.3], [0.104, 6.003, 26.128], [0.053, 7.642, 28.212], [2.159, 9.277, 28.178], [2.14, 10.696, 26.119], [0.021, 6.053, 30.311], [0.04, 7.573, 32.461], [2.095, 9.328, 32.338], [2.137, 10.706, 30.225], [4.224, 12.08, 26.123], [4.283, 1.489, 28.177], [6.59, 2.877, 28.211], [6.497, 4.535, 26.148], [4.21, 12.118, 30.267], [4.302, 1.601, 32.315], [6.541, 3.077, 32.497], [6.496, 4.536, 30.289], [4.213, 5.973, 26.131], [4.265, 7.641, 28.171], [6.479, 9.078, 28.184], [6.498, 10.691, 26.121], [4.299, 6.049, 30.253], [4.281, 7.705, 32.311], [6.536, 9.138, 32.396], [6.492, 10.694, 30.261]]}, "run_times": ["r²SCAN+rVV10 relaxation of a strained layer in VASP, 2 runs (32 atoms): 3,016 to 3,797 s each on 16 vCPUs (AMD EPYC, Intel Xeon).", "r²SCAN and HSE06 levels of a strained layer in VASP, 2 runs (32 atoms): 2,433 to 3,352 s each on 16 vCPUs (Intel Xeon).", "r²SCAN levels of a strained layer, without and with spin–orbit coupling, in VASP, 2 runs (32 atoms): 965 to 1,240 s each on 16 vCPUs (AMD EPYC).", "r²SCAN relaxation of the superlattice in VASP (128 atoms): 3,050 s on 60 vCPUs (Intel Xeon)."]}